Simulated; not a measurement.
{"material": "amorphous SiO₂/largely crystalline HfO₂ with an oxide layer of 50% Pm and 50% Sm, at 10.9×10¹⁴ cations/cm²", "family": "thinner and thicker dipole layers between amorphous silica and largely crystalline hafnia", "design": {"dopant": "Pm", "codopant": "Sm", "share": 50, "cations": 12}, "added_cations_1e14_per_cm2": {"Pm": 5.44, "Sm": 5.44}, "method": "Learned potentials made this structure. NEP89 quenched the two films, and PET-MAD relaxed them, and then, with every mass set to 25 u, melted the middle of the stack at 5000 K, held it at 3200 K for 4.5 ps, cooled it to 1400 K in 9 ps and then to 100 K, and relaxed it. r²SCAN in our DFT code at 500 eV (PAW, Γ point, dipole correction) then relaxed it for up to 12 steps, towards 0.12 eV/Å. Atoms tagged 0 stayed where the potentials put them, and those tagged 2 moved as one body. The undoped stacks' and crystalline oxides' values were calculated beforehand in our DFT code, with the same PAW files. A threshold shift is the vacuum step of a blank, which is the same stack with a layer of HfO₂, less this stack's. The learned potential is poor for open 4f shells, so it melted La in place of Pm, and only the DFT relaxation tells the two apart. There Pm is trivalent, with its 4f electrons held in the core, so their levels are left out of the gap. The learned potential is poor for open 4f shells, so it melted Y in place of Sm, and only the DFT relaxation tells the two apart. There Sm is trivalent, with its 4f electrons held in the core, so their levels are left out of the gap. The blank's layer has as many cations as this one. What HSE06 adds to the blank is taken from a blank with eight. No cell was tested for whether bonds still join the silica to the hafnia.", "check_against_measurements": "At this dose the method failed its check. With La, Al and Y, mean shifts from the blank were 0.37 V off, where predicting no shift gives 0.29, though the three came out in the measured order. From the stack with no layer, which wasn't the check's zero, they were 0.20 V off. The measured values were interpolated or scaled from other doses, and the other elements and quantities are unchecked at this one. No measured shift was compared for Pm. No measured shift was compared for Sm.", "limits": "There is no silicon channel, gate metal or fixed charge, and the layer was put at the interface by hand. The potentials have no explicit long-range electrostatics. PET-MAD's energies favour large dipoles more than r²SCAN's do, so it probably exaggerates differences between layers. The slab's free faces can set its gap. The melt's height is fixed by an assumed volume for each oxide, which the added thickness mostly repeats.", "note": "This is one small glass. Its step scatters from glass to glass by 0.6 to 1.2 V, depending on the layer, so only the mean of many is a prediction. A state's shares are as our DFT code divides it among the atoms, and another division would give other shares.", "caution": "Some of these results are doubtful; see the notes after them.", "zero_of_the_shifts": "The blank only adds HfO₂ to HfO₂, which should shift nothing, yet its vacuum step lies 0.41 ± 0.05 V from that of the stack with no layer, for an unknown cause. So the zero of these shifts is unsure by about that much, and those from the blank were mostly more negative than the measured ones.", "threshold_shift_of_all_cells_V": {"mean": -0.766, "standard_error": 0.071, "cells": 128, "mean_from_the_stack_with_no_layer": -0.356}, "r2SCAN": {"vacuum_step_hafnia_less_silica_eV": -0.03, "slab_gap_eV": 3.774, "highest_filled_state_shares": {"O": 0.95, "Si": 0.0, "Hf": 0.05, "Pm": 0.0, "Sm": 0.0}, "lowest_empty_state_shares": {"O": 0.54, "Si": 0.06, "Hf": 0.01, "Pm": 0.35, "Sm": 0.03}, "threshold_shift_V": -1.893, "largest_force_left_eV_per_angstrom": 0.102, "dopants": {"Pm": {"effective_coordination_number": 4.97, "oxygen_bond_angstrom": 2.338, "share_of_its_oxygens_on_Si": 0.52, "share_of_its_oxygens_on_Hf": 0.44}, "Sm": {"effective_coordination_number": 5.75, "oxygen_bond_angstrom": 2.354, "share_of_its_oxygens_on_Si": 0.36, "share_of_its_oxygens_on_Hf": 0.67}}, "Si_O_Si_bridges": 39, "oxygens_on_one_Si": 18, "O_O_bonds": 0}, "structure_from_the_learned_potentials": {"cell_angstrom": [10.5, 10.5, 31.0], "elements": "O O O O O O Si O Si Si Si O O O O O Si Si Si O O O O O O Si Si Si O O O Si O O O O Si O O O O Si O O O O Si Si O O Si Si O O Si O O O O O Si Si Si Si O O O Si O O O Si O O Hf O O Hf Hf Hf O O O Hf O O O O Hf O O O Hf O O Hf O O O O Hf O Hf O O Hf O O O O O O Hf Hf Hf O Hf Hf O O O Hf Hf O Hf O O O Hf O Hf O O O O O O O O Hf Hf O O Hf O Pm O O Pm O O O O O O Sm Pm Sm O Sm O O O Sm Sm O O O O O Sm Pm Pm Pm", "tags": "010001100100101110101101100111011110100001101111011100001100000110101010222211121121122122122121222111221222211122111111122211121211212121222211111111111111111111111111111111", "positions_angstrom": [[2.609, 7.785, 8.299], [4.811, 6.406, 13.967], [5.663, 5.964, 8.516], [4.306, 8.141, 6.351], [8.296, 1.01, 6.188], [10.098, 10.042, 13.121], [6.784, 0.508, 14.151], [8.242, 5.737, 7.511], [5.286, 4.387, 8.45], [9.315, 4.19, 11.51], [10.488, 8.053, 6.465], [6.395, 3.799, 7.441], [2.386, 3.645, 9.853], [2.153, 3.563, 5.731], [5.112, 3.649, 9.902], [1.159, 9.707, 9.636], [0.199, 1.428, 17.051], [8.825, 5.439, 6.025], [1.276, 8.128, 9.158], [3.838, 4.085, 7.788], [3.873, 1.494, 9.06], [1.831, 5.565, 12.628], [0.274, 1.742, 6.021], [8.476, 5.083, 15.32], [5.625, 0.465, 10.619], [6.728, 1.001, 6.518], [0.624, 3.317, 6.265], [5.075, 7.151, 12.558], [7.824, 6.975, 9.751], [8.063, 3.376, 10.949], [6.477, 1.127, 8.146], [5.251, 0.568, 9.071], [9.944, 3.511, 12.845], [9.301, 10.462, 10.649], [3.827, 2.315, 11.639], [6.797, 8.0, 7.535], [0.84, 3.372, 9.419], [1.538, 8.068, 5.947], [9.853, 0.628, 8.215], [2.889, 5.972, 6.276], [6.051, 10.086, 6.094], [2.205, 6.904, 11.864], [0.664, 1.818, 9.977], [4.785, 4.361, 5.371], [3.566, 5.23, 17.535], [2.483, 6.982, 15.175], [1.536, 8.139, 14.478], [10.495, 0.372, 9.646], [9.567, 6.902, 5.727], [10.4, 4.327, 10.283], [8.88, 9.902, 12.127], [7.906, 6.911, 11.36], [9.976, 4.324, 5.695], [4.895, 9.647, 8.415], [7.15, 6.618, 8.328], [6.222, 2.207, 5.534], [8.342, 8.347, 12.015], [1.357, 7.234, 10.501], [7.487, 4.775, 5.262], [0.604, 3.731, 7.819], [3.409, 4.463, 6.254], [5.507, 8.925, 7.097], [6.265, 3.812, 5.82], [3.696, 2.751, 10.092], [3.825, 6.819, 11.525], [0.049, 7.833, 8.117], [7.334, 1.86, 14.842], [2.859, 7.511, 6.715], [0.023, 7.551, 14.656], [9.984, 9.557, 6.116], [7.668, 0.406, 12.675], [9.77, 0.587, 6.608], [8.832, 3.672, 23.724], [1.839, 8.924, 23.731], [7.082, 10.337, 24.209], [3.582, 1.278, 25.738], [0.104, 10.038, 22.044], [5.229, 3.919, 17.87], [1.688, 3.834, 21.556], [5.334, 2.424, 25.312], [8.285, 8.561, 17.126], [1.833, 1.55, 16.93], [3.588, 8.969, 25.689], [8.759, 9.127, 21.596], [0.063, 5.008, 22.117], [1.835, 6.202, 23.921], [7.085, 6.528, 25.734], [1.364, 8.048, 17.839], [7.084, 5.087, 24.208], [1.835, 3.674, 23.727], [5.053, 2.238, 21.12], [5.337, 3.67, 23.725], [3.583, 10.336, 24.213], [6.989, 9.883, 22.052], [8.834, 8.921, 23.728], [4.31, 6.505, 16.025], [0.086, 6.528, 25.736], [5.333, 0.95, 23.924], [7.084, 1.279, 25.734], [7.09, 3.578, 17.241], [6.949, 3.794, 15.106], [9.064, 4.369, 19.961], [8.833, 2.425, 25.309], [3.585, 3.719, 25.683], [4.171, 2.331, 18.326], [1.836, 7.673, 25.314], [1.834, 0.951, 23.923], [0.084, 1.279, 25.736], [3.586, 6.526, 25.734], [4.061, 8.153, 17.345], [6.205, 6.933, 16.469], [3.502, 4.776, 22.045], [0.084, 10.338, 24.212], [3.584, 5.087, 24.208], [10.057, 6.118, 20.454], [5.002, 10.108, 19.541], [5.276, 9.007, 21.291], [9.935, 8.49, 18.197], [7.152, 4.568, 22.09], [2.079, 10.257, 19.807], [2.014, 3.197, 14.3], [5.335, 7.674, 25.31], [1.834, 2.424, 25.312], [0.083, 8.97, 25.687], [3.807, 1.146, 20.093], [0.59, 4.563, 16.815], [6.124, 7.808, 20.013], [8.834, 0.948, 23.921], [1.958, 9.117, 21.527], [5.332, 8.922, 23.725], [5.325, 4.099, 21.493], [3.624, 10.391, 21.965], [5.335, 6.199, 23.919], [1.462, 4.994, 19.84], [7.082, 8.97, 25.684], [8.486, 1.609, 20.844], [7.084, 3.721, 25.686], [2.194, 2.444, 20.151], [0.081, 3.721, 25.683], [0.084, 5.089, 24.209], [8.835, 7.674, 25.313], [8.835, 6.2, 23.922], [0.933, 7.667, 20.55], [8.824, 3.305, 21.635], [6.108, 3.775, 13.264], [0.476, 1.565, 13.847], [0.213, 2.487, 21.795], [5.214, 8.727, 12.721], [0.392, 5.068, 14.613], [5.323, 0.925, 13.521], [1.922, 9.633, 15.013], [8.72, 7.238, 21.339], [10.315, 2.386, 18.33], [9.929, 1.934, 15.752], [6.899, 9.667, 14.978], [6.187, 8.559, 18.049], [8.025, 7.661, 15.08], [2.006, 3.516, 18.071], [6.44, 6.539, 11.928], [10.493, 1.04, 20.166], [9.285, 9.582, 19.719], [5.062, 4.378, 15.734], [9.551, 6.512, 18.519], [2.361, 9.778, 17.197], [9.133, 4.393, 17.742], [0.072, 10.364, 17.459], [2.044, 8.229, 12.851], [3.552, 7.874, 21.26], [8.939, 5.775, 11.884], [5.305, 4.795, 19.621], [6.464, 2.289, 11.741], [3.87, 10.317, 12.252], [3.754, 4.136, 13.385], [2.898, 6.828, 19.257]]}, "structure_after_r2SCAN": {"cell_angstrom": [10.5, 10.5, 31.0], "elements": "O O O O O O Si O Si Si Si O O O O O Si Si Si O O O O O O Si Si Si O O O Si O O O O Si O O O O Si O O O O Si Si O O Si Si O O Si O O O O O Si Si Si Si O O O Si O O O Si O O Hf O O Hf Hf Hf O O O Hf O O O O Hf O O O Hf O O Hf O O O O Hf O Hf O O Hf O O O O O O Hf Hf Hf O Hf Hf O O O Hf Hf O Hf O O O Hf O Hf O O O O O O O O Hf Hf O O Hf O Pm O O Pm O O O O O O Sm Pm Sm O Sm O O O Sm Sm O O O O O Sm Pm Pm Pm", "tags": "010001100100101110101101100111011110100001101111011100001100000110101010222211121121122122122121222111221222211122111111122211121211212121222211111111111111111111111111111111", "positions_angstrom": [[2.609, 7.785, 8.299], [4.708, 6.442, 13.778], [5.663, 5.964, 8.516], [4.306, 8.141, 6.351], [8.296, 1.01, 6.188], [10.267, 10.354, 12.911], [6.794, 0.616, 14.168], [8.242, 5.737, 7.511], [5.286, 4.387, 8.45], [9.405, 4.239, 11.473], [10.488, 8.053, 6.465], [6.395, 3.799, 7.441], [2.418, 3.648, 9.834], [2.153, 3.563, 5.731], [5.12, 3.644, 9.901], [1.133, 9.734, 9.616], [0.114, 1.555, 16.836], [8.825, 5.439, 6.025], [1.273, 8.165, 9.138], [3.838, 4.085, 7.788], [3.884, 1.498, 9.068], [1.991, 5.765, 12.581], [0.274, 1.742, 6.021], [8.421, 5.399, 14.978], [5.598, 0.458, 10.638], [6.728, 1.001, 6.518], [0.624, 3.317, 6.265], [5.144, 7.263, 12.467], [7.858, 7.01, 9.734], [8.16, 3.438, 10.894], [6.477, 1.127, 8.146], [5.252, 0.562, 9.085], [10.05, 3.595, 12.812], [9.205, 10.503, 10.562], [3.773, 2.336, 11.678], [6.797, 8.0, 7.535], [0.871, 3.385, 9.413], [1.538, 8.068, 5.947], [9.853, 0.628, 8.215], [2.889, 5.972, 6.276], [6.051, 10.086, 6.094], [2.34, 7.073, 11.753], [0.66, 1.842, 9.977], [4.785, 4.361, 5.371], [3.623, 5.461, 17.368], [2.62, 7.449, 15.074], [1.6, 8.43, 14.266], [10.476, 0.404, 9.651], [9.567, 6.902, 5.727], [10.485, 4.401, 10.254], [8.969, 9.996, 12.094], [8.021, 6.981, 11.343], [9.976, 4.324, 5.695], [4.895, 9.647, 8.415], [7.15, 6.618, 8.328], [6.222, 2.207, 5.534], [8.547, 8.383, 12.034], [1.365, 7.268, 10.467], [7.487, 4.775, 5.262], [0.604, 3.731, 7.819], [3.409, 4.463, 6.254], [5.507, 8.925, 7.097], [6.265, 3.812, 5.82], [3.709, 2.741, 10.118], [3.941, 7.043, 11.337], [0.049, 7.833, 8.117], [7.328, 2.142, 14.404], [2.859, 7.511, 6.715], [0.121, 7.756, 14.375], [9.984, 9.557, 6.116], [7.657, 0.269, 12.729], [9.77, 0.587, 6.608], [8.851, 3.876, 23.497], [1.858, 9.127, 23.504], [7.102, 10.54, 23.982], [3.602, 1.481, 25.511], [0.104, 10.181, 21.791], [5.212, 4.042, 17.63], [1.719, 4.021, 21.316], [5.353, 2.628, 25.085], [8.556, 8.647, 16.828], [1.702, 1.741, 16.46], [3.607, 9.172, 25.462], [8.73, 9.257, 21.374], [0.147, 5.224, 21.903], [1.854, 6.405, 23.694], [7.104, 6.731, 25.507], [1.468, 8.233, 17.587], [7.103, 5.29, 23.981], [1.854, 3.877, 23.5], [5.018, 2.433, 20.936], [5.356, 3.874, 23.498], [3.603, 10.54, 23.986], [7.007, 10.121, 21.852], [8.853, 9.125, 23.501], [4.36, 6.728, 15.858], [0.105, 6.731, 25.509], [5.352, 1.153, 23.697], [7.104, 1.482, 25.507], [7.042, 3.709, 16.912], [6.913, 4.063, 14.838], [9.131, 4.568, 19.768], [8.852, 2.628, 25.082], [3.605, 3.922, 25.456], [4.138, 2.447, 18.032], [1.856, 7.876, 25.087], [1.854, 1.154, 23.696], [0.103, 1.482, 25.509], [3.605, 6.729, 25.507], [4.184, 8.296, 17.268], [6.282, 7.176, 16.131], [3.521, 4.98, 21.801], [0.103, 10.542, 23.985], [3.604, 5.29, 23.981], [10.122, 6.302, 20.261], [5.026, 10.351, 19.295], [5.327, 9.251, 21.045], [10.063, 8.638, 18.062], [7.16, 4.768, 21.859], [2.145, 10.431, 19.564], [1.982, 3.549, 14.308], [5.354, 7.877, 25.083], [1.854, 2.628, 25.085], [0.103, 9.173, 25.46], [3.802, 1.348, 19.883], [0.496, 4.841, 16.468], [6.386, 8.166, 19.849], [8.853, 1.152, 23.694], [1.991, 9.305, 21.291], [5.352, 9.125, 23.498], [5.336, 4.287, 21.276], [3.619, 10.595, 21.735], [5.354, 6.402, 23.692], [1.516, 5.22, 19.598], [7.101, 9.173, 25.457], [8.41, 1.87, 20.568], [7.104, 3.924, 25.459], [2.185, 2.636, 19.886], [0.1, 3.924, 25.456], [0.103, 5.292, 23.982], [8.854, 7.877, 25.086], [8.854, 6.404, 23.695], [0.954, 7.913, 20.206], [8.823, 3.507, 21.423], [6.015, 4.024, 13.051], [0.691, 1.705, 13.95], [0.209, 2.703, 21.572], [5.342, 8.804, 12.792], [0.346, 5.298, 14.306], [5.286, 0.946, 13.604], [1.937, 9.981, 14.706], [8.805, 7.369, 21.202], [10.299, 2.634, 18.021], [9.729, 1.797, 15.541], [6.913, 9.948, 15.223], [6.375, 8.909, 17.778], [8.101, 7.867, 14.872], [1.969, 3.75, 17.715], [6.56, 6.669, 11.945], [10.456, 1.215, 19.902], [9.174, 9.723, 19.486], [5.012, 4.55, 15.522], [9.592, 6.705, 18.354], [2.526, 10.021, 17.025], [9.06, 4.645, 17.513], [0.16, 10.577, 17.48], [2.187, 8.452, 12.662], [3.602, 8.091, 20.924], [9.043, 5.829, 11.852], [5.416, 4.897, 19.37], [6.558, 2.324, 11.798], [3.949, 10.356, 12.297], [3.729, 4.292, 13.294], [2.884, 7.051, 19.005]]}, "notes_on_the_results": {"known_limit": "Where our DFT code holds a lanthanide's 4f shell in the core, it uses pslibrary's PAW files with an added f projector. That projector was set by agreement with VASP, so a repeat in VASP isn't wholly independent. "}, "run_times": ["melt and quench of 2 cells with the learned potential PET-MAD, 64 runs (174 atoms): 3,325 to 5,804 s each on 4 vCPUs (AMD EPYC, Intel Xeon).", "r²SCAN relaxation in our DFT code, 128 runs (174 atoms): 193 to 1,130 s each on 16 vCPUs (AMD EPYC, Intel Xeon).", "HSE06 single point in our DFT code, 4 runs (174 atoms): 570 to 1,102 s each on 16 vCPUs (AMD EPYC, Intel Xeon)."]}